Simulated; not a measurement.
{"formula": "AgHg2PO4", "space_group": "Pbam", "property": "Bader charges", "method": {"name": "r²SCAN, with Bader's analysis of the density", "program": "our DFT code", "known_error": "In our tests on over 100 crystals, our DFT code's and VASP's mean charges of an element differed by 0.01 e in the median, and by about 0.3 e at most, in perchlorates, where our DFT code's match a calculation with all the electrons."}, "notes": ["Sites are numbered by element in the order of the structure's list, and are given only where an element's atoms differ by 0.05 e or more.", "A Bader charge is not an oxidation state: in a salt it's usually smaller, and in an alloy it also counts how the atoms share the space.", "Our own script averages the atoms' charges, and gives any maximum of the density on a bond between two like atoms of a non-metal or metalloid to those atoms.", "The values leave out spin–orbit coupling.", "The remaining notes are on the crystal's structure and ground state.", "r²SCAN puts Cu's and Ag's filled d levels too high, so such a compound's gap is typically 0.8 to 1.5 eV too narrow, and can close."], "values": {"mean_charges_e": {"Ag": 0.52, "Hg": 0.71, "P": 3.86, "O": -1.45}, "charges_of_unlike_sites_e": {"O1": -1.43, "O2": -1.42, "O3": -1.48}, "mean_basin_volumes_Å3": {"Ag": 19.5, "Hg": 22.5, "P": 2.9, "O": 14.5}}, "structure": {"cell": {"a": 8.658, "b": 9.295, "c": 6.216}, "sites": [["Ag", "4g", 0.0292, 0.1492, 0], ["Hg", "8i", 0.247, 0.9687, 0.2119], ["P", "4h", 0.0429, 0.7147, 0.5], ["O", "4h", 0.119, 0.8653, 0.5], ["O", "4h", 0.1692, 0.595, 0.5], ["O", "8i", 0.0513, 0.301, 0.2912]], "relaxed_in": "r²SCAN", "starting_structure": "a measured one from the Crystallography Open Database"}, "ground_state": {"method": "r²SCAN", "program": "our DFT code", "energy_above_hull_meV_per_atom": 0, "magnetic_order": "none"}, "run_times": {"this_property": ["Our DFT code, r²SCAN single point with Bader charges (32 atoms, 72 k-points): 26 s on 16 vCPUs (AMD EPYC)."]}}